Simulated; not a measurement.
{"formula": "SrCu2GeSe4", "space_group": "Ama2", "property": "piezoelectric response", "method": {"name": "r²SCAN, from the Berry phases and stresses of strained cells, the Born charges and the vibrations at Γ, at 0 K", "program": "dft", "known_error": "In our tests of r²SCAN on three crystals like wurtzite, d₃₃ was 2 to 20% from the measured one, and a soft crystal's coefficients, or those whose electrons' and atoms' parts largely cancel, can be much further off."}, "notes": ["The coefficients are the independent ones of one domain, in Voigt's notation, with x along a and y in the plane of a and b. e is for a held strain, and d for a free crystal. Both change sign in the inverted crystal.", "The remaining notes are on the crystal's structure and ground state.", "r²SCAN puts Cu's and Ag's filled d levels too high, so such a compound's gap is typically 0.6 to 1.1 eV too narrow, and can close."], "values": {"largest_longitudinal_e_C_per_m2": 0.13, "largest_longitudinal_d_pC_per_N": 2.9, "largest_shear_d_pC_per_N": 10.0, "size_of_hydrostatic_d_pC_per_N": 1.9, "largest_longitudinal_g_mV_m_per_N": 27.6, "largest_thickness_coupling_k2_percent": 0.2, "largest_shear_thickness_coupling_k2_percent": 0.8, "largest_clamped_film_e31f_C_per_m2": 0.26, "largest_harvesting_figure_GPa": 0.61, "e_C_per_m2": {"e15": 0.07, "e24": -0.03, "e31": 0.23, "e32": -0.26, "e33": -0.04}, "d_pC_per_N": {"d15": 2.5, "d24": -1.6, "d31": 4.5, "d32": -5.5, "d33": -0.8}, "elastic_constants_GPa": {"C11": 95.7, "C12": 31.5, "C13": 32.8, "C22": 69.7, "C23": 18.9, "C33": 97.0, "C44": 19.9, "C55": 26.5, "C66": 22.1}}, "structure": {"cell": {"a": 10.763, "b": 10.816, "c": 6.57}, "sites": [["Sr", "4a", 0, 0, 0], ["Cu", "8c", 0.1301, 0.2189, 0.4054], ["Ge", "4b", 0.25, 0.3536, 0.903], ["Se", "4b", 0.25, 0.0522, 0.2451], ["Se", "4b", 0.25, 0.3934, 0.2587], ["Se", "8c", 0.0765, 0.2471, 0.7589]], "relaxed_in": "r²SCAN", "starting_structure": "a calculated one from the Materials Project"}, "ground_state": {"method": "r²SCAN", "program": "dft", "energy_above_hull_meV_per_atom": 12, "magnetic_order": "none"}, "notes_on_the_results": {"notes": ["The longitudinal e is largest in size along (x, y, z) = (0.00, 0.79, 0.62), at −0.13 C/m². Of that, +0.19 comes from the electrons with the atoms held, and −0.32 from the atoms' shifts.", "A plate's most nearly longitudinal thickness vibration has a coupling k² of up to 0.2%, with the plate's normal along (x, y, z) = (0.00, 0.83, 0.55). Along it, the static permittivity with the cell held is 11.8, and the stiffness against stretching is 68 GPa. A shear thickness vibration's k² is up to 0.8%, with the normal along (x, y, z) = (0.47, 0.53, 0.71). Its motion is along (x, y, z) = (−0.66, 0.75, 0.06), with an e of 0.15 C/m² in size and a stiffness at zero field of 23.7 GPa. The static permittivity along that normal is 12.3.", "In a film that its substrate holds in the plane, the transverse coefficient e₃₁,f, which is the charge on its faces for a stretch in the plane, is up to 0.26 C/m² in size, with the film's normal along (x, y, z) = (0.42, 0.00, 0.91). With that normal, e₃₁,f is −0.26 C/m² for a stretch along (x, y, z) = (0.00, 1.00, 0.00), against +0.12 for one across that. Of the −0.26, +0.09 comes from the electrons with the atoms held, and −0.35 from the atoms' shifts. The harvesting figure e₃₁,f²/ε is up to 0.61 GPa, with the normal along (x, y, z) = (0.41, 0.00, 0.91), where the film's relative permittivity is 12.6.", "In size, the largest longitudinal d is 2.9 pC/N, along (x, y, z) = (0.00, 0.79, 0.62). The largest voltage coefficient g of a plate with electrodes on its faces, which is d over the free crystal's permittivity, both along its normal, is 27.6 mV m/N, along (x, y, z) = (0.00, 0.80, 0.60). The largest shear coefficient of any cut is 10.0 pC/N in size, with the field along c, and the shear in the plane normal to the field. The hydrostatic coefficient, which is the polarisation that an equal pressure on all sides gives, is 1.9 pC/N in size. For a field along the polar axis, in whichever sense gives the larger result, the least of the three principal strain coefficients is −4.5 pC/N."]}, "run_times": {"this_property": ["r²SCAN DFPT Γ-point phonons, permittivity and Born charges with their ground state (16 atoms, 75 k-points, 320-point k-mesh for the density and further k-points of its own for the field's response): 8.2 min on 16 vCPUs (AMD EPYC).", "r²SCAN single point with Berry-phase polarisation, 7 runs (16 atoms, 108 k-points): 64 s to 2.6 min each on 4 vCPUs, summing to 12 min.", "Together these used 2.9 vCPU-hours."]}}